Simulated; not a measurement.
{"formula": "YNiGe2", "space_group": "Cmcm", "property": "orbital make-up of the electronic states", "method": {"name": "r²SCAN, with Löwdin's projections of the states", "program": "our DFT code", "known_error": "In our tests on 61 crystals, our DFT code and VASP agreed within 0.05 eV on a centre and 1 point on a share nine times in ten, but another choice of orbitals often changes a share by 10 to 60% of itself, and typically moves a centre by 0.1 eV, or by 0.3 for an early metal's d and 0.7 for a metal's p."}, "notes": ["Our DFT code projects the states on free atoms' orbitals, made orthogonal by Löwdin's method, and our own script averages over energy, so counts and shares are approximate.", "A shell's centre is the mean energy of the middle 80% of its filled states, over all its element's atoms, and its marks are the means around their 10% and 90% points. Its count includes its share of the bonds, so a formally empty shell has one too.", "Energies are from the Fermi level, and states are counted down to −12 eV, or −17 for Y 4d, Ge 4s and Ge 4p. A shell may have gaps between its marks, so its centre is a mean and needn't be a level. Weight in a distant band can pull a mark far out, and the centre too.", "Densities of states are of both spins, and are converged to about 5%, except beside narrow peaks and in dips. Those at the Fermi level are averaged over about 0.1 eV, so beside a steep edge they take in its tail.", "The rest of the states lies in shells that aren't named, such as most elements' outer s, or in no orbital, as between the atoms. Most metals' empty p shells aren't projected on, so their neighbours' counts and shares take in part of that weight.", "The d shell of Y is wide enough to take in part of the neighbours' states, so its weight in the filled states and at the Fermi level can be too high."], "structure": {"cell": {"a": 4.099, "b": 16.641, "c": 4.125}, "sites": [["Y", "4c", 0, 0.1078, 0.25], ["Ni", "4c", 0, 0.3208, 0.25], ["Ge", "4c", 0, 0.458, 0.25], ["Ge", "4c", 0, 0.7493, 0.25]], "relaxed_in": "r²SCAN", "starting_structure": "a calculated one from the Materials Project"}, "values": {"filled_shells": {"Y 4d": {"electrons_per_atom": 2.2, "centre_eV": -2.85, "lower_mark_eV": -8.7, "upper_mark_eV": -0.5}, "Ni 3d": {"electrons_per_atom": 8.9, "centre_eV": -2.44, "lower_mark_eV": -3.9, "upper_mark_eV": -1.2}, "Ge 4s": {"electrons_per_atom": 1.4, "centre_eV": -9.3, "lower_mark_eV": -11.6, "upper_mark_eV": -4.4}, "Ge 4p": {"electrons_per_atom": 2.9, "centre_eV": -3.68, "lower_mark_eV": -7.7, "upper_mark_eV": -1.1}}, "states_at_the_fermi_level_per_eV_per_atom": 0.4, "mean_states_per_eV_per_atom_in_ranges_from_the_fermi_level": {"−1.5 to 0 eV": 0.51, "−0.3 to 0 eV": 0.4, "0 to 0.3 eV": 0.35, "0 to 1.5 eV": 0.3}, "shares_at_the_fermi_level_percent": {"Y 4d": 30, "Ni 3d": 29, "Ge 4p": 28, "Ge 4s": 7, "the rest": 6}, "states_at_the_fermi_level_per_eV_per_atom_of_its_element": {"Y 4d": 0.47, "Ni 3d": 0.45, "Ge 4s": 0.057, "Ge 4p": 0.23}}, "ground_state": {"method": "r²SCAN", "program": "our DFT code", "energy_above_hull_meV_per_atom": 0, "magnetic_order": "none"}, "notes_on_the_results": {"notes": ["Within 1.5 eV of the Fermi level the density of states, per eV and atom and averaged over about 0.1 eV, is highest (0.77) at the lower end of that range. Within 1.5 eV of the Fermi level it is lowest (0.25) at +0.85 eV."]}, "run_times": {"this_property": ["Our DFT code, r²SCAN single point with density of states (8 atoms, 9×9×9 k-mesh, 4,624-point k-mesh for the density of states): 30 s on 16 vCPUs (AMD EPYC)."]}}